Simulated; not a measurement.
{"subject": "Diffusion of one F adatom on Fe(100)", "series": ["Adatoms on Fe(100), in which the adatom changes", "F adatoms on metals' bcc (100) faces, in which the substrate's metal changes"], "method": {"RPBE": "Plane-wave PAW in the DFT code, with a cutoff of 510 eV (the middle of a smooth one), 3 × 3 k-points centred on Γ, Gaussian smearing of 0.15 eV extrapolated to zero, and a dipole correction. Spin is collinear, with a free moment. Each site and saddle is converged to 0.03 eV/Å on DFT's own forces, and each saddle's DFT curvature along its path is negative or nearly zero, unless a doubt says otherwise. Forces had an SCF tolerance of 1e-6 eV an atom, which is looser than the default. Each energy had the default, and the program's search for lower electronic states. In a magnetic slab that search keeps the order of the slab's moments.", "r²SCAN+rVV10": "Converged in the same way at its own lattice constant (-0.2%), with a cutoff of 570 eV. Its points began at RPBE's, and it had no search of its own for other sites or paths.", "search": "The learned potential PET-MAD-S v1.6.0 and then PET-OMat-S v1.0.0, corrected to this case's 108 RPBE points, proposed the structures. From 5 unlike places it found 54 sites and traced 25 paths between sites. Exchange with the surface's atoms isn't covered. Every energy here is DFT's, but which sites a saddle joins, and the stability of each point in other directions, rest on that corrected potential.", "left_out": "The energies have no zero-point or thermal part, and no spin–orbit coupling. The cell is neutral, and the surface has no defects but those named."}, "known_errors": ["Against 87 measured barriers on flat faces, mostly of metals, r²SCAN+rVV10's median error is 26% (0.08 eV), more often too high than too low, which misses our mark of 20%. Between cases that share an adatom or a substrate and differ by over 0.1 eV, it has the right order in 169 of 186 pairs, with a mean error of 47% of the mean difference. The measurements have errors too, and those of different laboratories sometimes differ severalfold. On the 67 that all three have, the median errors are 25% in r²SCAN+rVV10, 26% in PBEsol and 19% in RPBE.", "Against 26 measured adsorption energies of metal atoms, nearly all on metals, r²SCAN+rVV10's median error is 26% (0.53 eV; always guessing the measured median gives 15%), and it binds too strongly in 21. That misses our mark of 10%.", "A harder search from other starts, begun on another potential, was made for 24 random cases of this sort. It changed none of 31 barriers by over 0.03 eV, and 2 more had a value in only one of the searches. Rearranged structures are only met by chance, and it met one over 0.1 eV below the usual search's lowest in 1 of those cases. In one its lowest site was 1.6 eV (20%) higher.", "In 15 random cases on flat metals, two more layers with a finer k-mesh and more vacuum changed barriers by a mean of 0.01 eV (2% of their mean size) and at most 0.03 eV, and adsorption energies by a mean of 0.04 eV (1% or less of their mean size) and at most 0.14 eV. In 1 case the larger cell gave no barrier. In one more the two cells' lowest sites were unlike structures, 2.8 eV apart.", "In 11 random cases on flat metals, a wider cell changed barriers by a mean of 0.01 eV (3% of their mean size) and at most 0.07 eV, and adsorption energies by a mean of 0.04 eV (1% of their mean size) and at most 0.11 eV. In one more the two cells' lowest sites were unlike structures, 1.1 eV apart."], "meanings": "An adsorption energy is from the clean slab and the free atom, and is negative where the atom binds. A barrier for hopping is the highest saddle on the lowest route that was found from the adatom's lowest site to a copy of it, less that site's energy. A structure counts as rearranged, and not as a site, if an atom of the slab has left its place, or if the adatom lies over 2 Å below where it would touch the slab from above (by covalent radii).", "doubts": ["Some of these results are doubtful; see the notes after them."], "energies_eV": {"adsorption energy": {"RPBE": -4.677, "r²SCAN+rVV10": -5.106}}, "not_found": ["RPBE has no barrier for hopping in the easiest direction, as its search ended at its limit of paths or time with no route for that."], "sites_and_saddles_in_RPBE": {"lowest site": {"place": "a bridge", "nearest_neighbours_A": "2 Fe at 2.03", "height_over_the_clean_slab's_outermost_atom_A": 1.65, "most_displaced_atom_of_the_slab": "Fe, by 0.16 Å", "adatom's_Bader_charge_e": -0.75, "adatom's_Hirshfeld_moment_muB_along_the_top_layer's": 0.14, "change_in_the_work_function_eV": 0.22, "atoms_around_the_adatom_A": "F 0.00 0.00 0.00; Fe 0.00 1.35 -1.51; Fe 0.00 -1.35 -1.51; Fe 1.43 0.00 -3.09; Fe -1.43 0.00 -3.09; Fe 2.87 1.43 -1.68; Fe 2.87 -1.43 -1.68; Fe -2.88 1.43 -1.68; Fe -2.88 -1.43 -1.68"}}, "clean_surface": {"work_function_eV": {"RPBE": 3.71, "r²SCAN+rVV10": 3.82}, "top_layer's_d_band_centre_from_the_Fermi_level_eV": {"RPBE": {"Fe": -1.15}}, "largest_Hirshfeld_moment_of_an_atom_muB": {"RPBE": 3.12, "r²SCAN+rVV10": 3.29}}, "free_atom": {"moment_muB": {"RPBE": 1.0, "r²SCAN+rVV10": 1.0}}, "notes_on_the_results": {"doubts": ["The search in RPBE stopped at its limit of paths or time, with rival routes untraced, so a barrier may be too high."]}, "run_times": ["r²SCAN+rVV10 relaxation of a bulk metal in the DFT code (1 atoms): 10 s on 8 vCPUs (AMD EPYC).", "r²SCAN+rVV10 relaxation of a clean slab (96 atoms): 678 s on 16 vCPUs (AMD EPYC).", "RPBE relaxation of a bulk metal in the DFT code (1 atoms): 7 s on 8 vCPUs (AMD EPYC).", "RPBE relaxation of a clean slab, 2 runs (96 atoms): 72 to 321 s each on 16 vCPUs (AMD EPYC).", "search for sites and paths on the learned potential PET-MAD-S v1.6.0 (97 atoms): 2,400 s on 8 vCPUs (AMD EPYC).", "RPBE single points that steer the search in the DFT code, 11 runs (97 atoms): 16 to 70 s each on one H100.", "search for sites and paths on the learned potential PET-MAD-S v1.6.0, corrected to the DFT points so far (97 atoms): 5,493 s on 8 vCPUs (AMD EPYC).", "search for sites and paths on the learned potential PET-OMat-S v1.0.0, corrected to the DFT points so far, 3 runs (97 atoms): 1,760 to 29,046 s each on 16 vCPUs (AMD EPYC, Intel Xeon).", "RPBE points that settle a minimum, and its search for lower states, in the DFT code, 5 runs (97 atoms): 139 to 163 s each on one H100.", "RPBE points that settle a saddle, and its search for lower states, in the DFT code, 2 runs (97 atoms): 231 to 284 s each on one H100.", "RPBE single point of a clean slab, with the search for lower states, in the DFT code (96 atoms): 450 s on 16 vCPUs (AMD EPYC).", "RPBE states of a free atom in the DFT code (1 atoms): 22 s on 8 vCPUs (AMD EPYC 9755).", "r²SCAN+rVV10 single point of a clean slab, with the search for lower states, in the DFT code (96 atoms): 44 s on one H100.", "r²SCAN+rVV10 states of a free atom in the DFT code (1 atoms): 36 s on 8 vCPUs (AMD EPYC).", "r²SCAN+rVV10 points that settle a minimum, and its search for lower states, in the DFT code (97 atoms): 169 s on one H100."]}